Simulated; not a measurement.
{"formula": "SrPtAl", "space_group": "Pnma", "property": "electric field gradients and quadrupole couplings", "method": {"name": "r²SCAN", "program": "dft", "known_error": "These runs use's own PAW data, which differ from the ground state's."}, "notes": ["The gradients are for atoms at rest. Vzz is the tensor's principal value of largest size. A coupling is the size of eQVzz/h, for the isotope's tabulated quadrupole moment Q (Stone, IAEA, INDC(NDS)-0833, 2021).", "Spin–orbit coupling is left out, which can move the gradients at and beside Pt. In our tests it moved some heavy elements' by next to nothing, and Bi's in Bi₂Se₃ by over half.", "We haven't compared a gradient at Pt with measurement, so the known error doesn't cover it."], "caution": "Some of these results are doubtful; see the notes after them.", "structure": {"cell": {"a": 7.489, "b": 4.249, "c": 8.577}, "sites": [["Sr", "4c", 0.0284, 0.25, 0.1789], ["Pt", "4c", 0.2951, 0.25, 0.8987], ["Al", "4c", 0.1329, 0.25, 0.5519]], "relaxed_in": "r²SCAN", "starting_structure": "a calculated one from the Alexandria database"}, "values": {"sites": {"Sr": {"Vzz_1e21_V_per_m2": 3.0, "asymmetry": 0.56, "isotope": "87Sr", "quadrupole_coupling_size_MHz": 22.1, "highest_NQR_line_MHz": 3.59}, "Pt": {"Vzz_1e21_V_per_m2": 18.1, "asymmetry": 0.41, "Vzz_axis": "at 81° to its shortest bond (to Al)"}, "Al": {"Vzz_1e21_V_per_m2": 1.51, "asymmetry": 0.64, "isotope": "27Al", "quadrupole_coupling_size_MHz": 5.36, "highest_NQR_line_MHz": 1.51}}}, "ground_state": {"method": "r²SCAN", "program": "dft", "energy_above_hull_meV_per_atom": 56, "magnetic_order": "none"}, "notes_on_the_results": {"notes": ["By Löwdin's projections in the DFT code, Pt's d orbitals hold 9.11 electrons, and dxy + dx²−y² − (dxz + dyz)/2 − dz² is −0.05, with z along the axis of Vzz. These counts move charge from anions to cations, so they compare only between sites with like neighbours, and to about 0.03 electron. A positive imbalance makes Vzz more positive, but uneven p orbitals, which aren't counted, often outweigh it.", "The gradient at Pt is what is left of large parts that cancel.", "At Sr and Al, a coarser mesh of k-points may change the gradient by up to a quarter, or by 0.04 × 10²¹ V/m² where it is small.", "The remaining notes are on the crystal's structure and ground state.", "The crystal lies 56 meV per atom above another structure of this formula, one from Alexandria in space group P4/nmm."]}, "run_times": {"this_property": ["r²SCAN single point with electric field gradients (12 atoms, 660 k-points): 46 s on 4 vCPUs (Intel Xeon).", "r²SCAN single point with electric field gradients on a coarser k-mesh as a check (12 atoms, 320 k-points): 64 s on 4 vCPUs (Intel Xeon).", "r²SCAN single point (12 atoms, 320 k-points): 12 s on 16 vCPUs (Intel Xeon).", "Together these used 11 vCPU-minutes."]}}